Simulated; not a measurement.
{"formula": "Pb3SnI2Br6", "space_group": "C2/m", "property": "electric field gradients and quadrupole couplings", "method": {"name": "r²SCAN+rVV10", "program": "dft", "known_error": "In our tests on 74 crystals, 83 quadrupole couplings of various elements lay typically 10% from the measured ones, and within 25% four times in five, though small ones can be far off."}, "notes": ["The gradients are for atoms at rest. Vzz is the tensor's principal value of largest size. A coupling is the size of eQVzz/h, for the isotope's tabulated quadrupole moment Q (Stone, IAEA, INDC(NDS)-0833, 2021). A site's number counts its element's sites in the structure's order.", "Spin–orbit coupling is left out, which can move the gradients at and beside Pb, Sn and I. In our tests it moved some heavy elements' by next to nothing, and Bi's in Bi₂Se₃ by over half.", "We haven't compared a gradient at Pb1 and Pb2 with measurement, so the known error doesn't cover it.", "The remaining notes are on the crystal's structure and ground state.", "Without spin–orbit coupling, the gap in r²SCAN+rVV10 of a halide of Tl or Pb is typically about 10% too narrow.", "With spin–orbit coupling a gap in r²SCAN+rVV10 is usually too narrow, so it needn't be nearer the real one than the gap without."], "caution": "Some of these results are doubtful; see the notes after them.", "structure": {"cell": {"a": 15.341, "b": 8.689, "c": 6.849, "beta": 93.51}, "sites": [["Pb", "2a", 0, 0, 0], ["Pb", "4f", 0.25, 0.25, 0.5], ["Sn", "2d", 0, 0.5, 0.5], ["I", "4i", 0.1798, 0, 0.7924], ["Br", "4i", 0.3315, 0, 0.2607], ["Br", "8j", 0.0779, 0.2574, 0.2539]], "relaxed_in": "r²SCAN+rVV10", "starting_structure": "a calculated one from the Alexandria database"}, "values": {"sites": {"Pb1": {"Vzz_1e21_V_per_m2": -10.5, "asymmetry": 0.29}, "Pb2": {"Vzz_1e21_V_per_m2": -10.5, "asymmetry": 0.69}, "Sn": {"Vzz_1e21_V_per_m2": -2.56, "asymmetry": 0.49}, "I": {"Vzz_1e21_V_per_m2": 25.0, "asymmetry": 0.95, "isotope": "127I", "quadrupole_coupling_size_MHz": 416, "highest_NQR_line_MHz": 111}, "Br1": {"Vzz_1e21_V_per_m2": 3.28, "asymmetry": 0.64, "Vzz_axis": "at 38° to its shortest bond (to Sn)", "isotope": "79Br", "quadrupole_coupling_size_MHz": 24.5, "highest_NQR_line_MHz": 13.0}, "Br2": {"Vzz_1e21_V_per_m2": -18.5, "asymmetry": 0.68, "Vzz_axis": "at 82° to its shortest bond (to Sn)", "isotope": "79Br", "quadrupole_coupling_size_MHz": 138, "highest_NQR_line_MHz": 74.1}}}, "ground_state": {"method": "r²SCAN+rVV10", "program": "dft", "energy_above_hull_meV_per_atom": 62, "magnetic_order": "none"}, "notes_on_the_results": {"notes": ["By Löwdin's projections, Br1's p orbital along the axis of Vzz holds 1.76 electrons, and the two across it 1.80 each on average; Br2's p orbital along the axis of Vzz holds 1.93 electrons, and the two across it 1.73 each on average. These counts move charge from anions to cations, so they compare only between sites with like neighbours, and to about 0.03 electron. In our tests such counts followed large changes of a gradient, but not always those of about 10%.", "Where the asymmetry is near 1, Vzz's sign and axis say little."]}, "run_times": {"this_property": ["r²SCAN+rVV10 single point with electric field gradients (12 atoms, 90 k-points): 14 s on 16 vCPUs (Intel Xeon).", "r²SCAN+rVV10 single point (12 atoms, 90 k-points): 13 s on 16 vCPUs (Intel Xeon).", "Together these used 7.2 vCPU-minutes."]}}